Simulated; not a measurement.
{"material": "amorphous SiO₂/largely crystalline HfO₂ with an oxide layer of 75% Mg and 25% V", "family": "dipole layers between amorphous silica and largely crystalline hafnia", "design": {"dopant": "V", "codopant": "Mg", "share": 75}, "added_cations_1e14_per_cm2": {"Mg": 5.44, "V": 1.81}, "method": "Learned potentials made this structure. NEP89 quenched the two films, and PET-MAD relaxed them, and then, with every mass set to 25 u, melted the middle of the stack at 5000 K, held it at 3200 K for 4.5 ps, cooled it to 1400 K in 9 ps and then to 100 K, and relaxed it. r²SCAN at 500 eV (PAW, Γ point, dipole correction) then relaxed it for up to 12 steps, towards 0.12 eV/Å. Atoms tagged 0 stayed where the potentials put them, and those tagged 2 moved as one body. The undoped stacks' and crystalline oxides' values were calculated beforehand in the DFT code, with the same PAW files. A threshold shift is the vacuum step of a blank, which is the same stack with a layer of HfO₂, less this stack's.", "check_against_measurements": "This method missed its check: for six elements, differences between mean shifts were 0.32 V off, where 0.25 was allowed and predicting no change gives 0.44. That supports a large change's direction, and not its size. The other quantities are unchecked. No measured shift was compared for V.", "limits": "There is no silicon channel, gate metal or fixed charge, and the layer was put at the interface by hand. The potentials have no explicit long-range electrostatics. PET-MAD's energies favour large dipoles more than r²SCAN's do, so it probably exaggerates differences between layers. The slab's free faces can set its gap. The melt's height is fixed by an assumed volume for each oxide, which the added thickness mostly repeats.", "note": "This is one small glass. Its step scatters from glass to glass by 0.6 to 1.2 V, depending on the layer, so only the mean of many is a prediction. A state's shares are as the DFT code divides it among the atoms, and another division would give other shares.", "zero_of_the_shifts": "The blank only adds HfO₂ to HfO₂, which should shift nothing, yet its vacuum step lies 0.26 ± 0.05 V from that of the stack with no layer, for an unknown cause. So the zero of these shifts is unsure by about that much, and those from the blank were mostly more negative than the measured ones.", "threshold_shift_of_all_cells_V": {"mean": -0.298, "standard_error": 0.081, "cells": 127, "mean_from_the_stack_with_no_layer": -0.029}, "r2SCAN": {"vacuum_step_hafnia_less_silica_eV": -0.681, "slab_gap_eV": 2.353, "highest_filled_state_shares": {"Si": 0.0, "O": 0.95, "Hf": 0.05, "Mg": 0.0, "V": 0.0}, "lowest_empty_state_shares": {"Si": 0.0, "O": 0.25, "Hf": 0.02, "Mg": 0.01, "V": 0.71}, "threshold_shift_V": -1.72, "largest_force_left_eV_per_angstrom": 0.666, "dopants": {"Mg": {"effective_coordination_number": 4.27, "oxygen_bond_angstrom": 2.04, "share_of_its_oxygens_on_Si": 0.45, "share_of_its_oxygens_on_Hf": 0.55}, "V": {"effective_coordination_number": 3.8, "oxygen_bond_angstrom": 1.728, "share_of_its_oxygens_on_Si": 0.11, "share_of_its_oxygens_on_Hf": 0.67}}, "Si_O_Si_bridges": 43, "oxygens_on_one_Si": 10, "O_O_bonds": 0}, "structure_from_the_learned_potentials": {"cell_angstrom": [10.5, 10.5, 29.0], "elements": "Si O O O O O Si Si Si O O Si O O O O Si O Si O O Si Si O O O Si O O Si O O Si Si O Si O Si O O Si Si Si O O O O O Si O O O O O O O O O Si O O O Si O Si O Si O O O Si O Hf Hf Hf O O O O O O O O O O O O Hf Hf Hf O O Hf Hf Hf O Hf Hf O Hf Hf O O O O O Hf O O O Hf Hf O Hf O O O Hf O Hf O O O O O O O O Hf O O O O O O Hf Hf Hf O Hf O O O O O Mg Mg O V O Mg O O O O Mg O O O Mg V O Mg", "tags": "1110001011101001010110000001010001111000110010010101001010110110100101012222112221122111111211222121212111221111211122122111122222122121222111221111111111111111111", "positions_angstrom": [[10.372, 6.81, 12.652], [9.366, 5.03, 9.974], [5.273, 9.615, 10.48], [1.648, 9.165, 5.848], [3.771, 7.743, 5.47], [7.476, 1.032, 6.111], [2.357, 3.564, 11.949], [8.667, 5.42, 8.524], [8.092, 8.66, 11.617], [2.539, 2.302, 12.973], [6.748, 8.74, 12.575], [5.131, 8.196, 6.257], [7.838, 1.007, 14.514], [7.151, 5.95, 8.404], [3.136, 3.356, 7.413], [7.609, 8.82, 10.036], [9.757, 3.975, 6.502], [8.971, 7.406, 11.984], [4.71, 3.02, 7.385], [3.241, 3.017, 10.661], [1.562, 4.609, 9.383], [0.182, 9.459, 6.464], [2.316, 7.725, 6.166], [6.136, 0.165, 8.133], [9.752, 8.157, 6.127], [8.655, 4.036, 7.69], [6.038, 0.501, 6.574], [2.211, 8.082, 15.904], [9.465, 2.635, 5.696], [0.422, 4.986, 10.516], [4.958, 1.707, 6.447], [1.26, 6.576, 5.747], [10.224, 6.617, 6.312], [5.206, 8.918, 11.995], [5.043, 3.223, 14.822], [4.865, 3.351, 10.457], [0.363, 9.979, 15.357], [5.891, 5.716, 7.415], [1.317, 1.88, 8.715], [0.708, 3.971, 7.219], [6.605, 10.12, 9.618], [4.007, 6.11, 11.318], [0.189, 0.71, 8.874], [9.818, 6.382, 7.883], [8.917, 2.054, 12.177], [0.458, 9.828, 8.04], [9.933, 0.17, 5.748], [5.571, 2.474, 11.57], [9.016, 1.282, 6.464], [0.785, 3.789, 11.597], [6.062, 6.858, 6.241], [10.277, 0.621, 10.403], [9.345, 1.273, 8.085], [4.539, 5.926, 8.307], [3.401, 7.104, 10.136], [2.402, 7.455, 7.776], [0.178, 1.776, 17.468], [9.585, 5.311, 5.574], [0.622, 8.377, 15.185], [4.618, 7.398, 12.178], [4.741, 8.423, 7.828], [4.704, 10.142, 12.928], [8.789, 2.133, 13.777], [5.104, 2.772, 8.93], [8.862, 0.803, 11.181], [5.697, 9.625, 5.751], [1.774, 3.389, 8.284], [0.707, 6.393, 11.294], [5.662, 4.224, 6.816], [5.05, 4.991, 10.703], [3.788, 7.325, 8.583], [7.518, 0.818, 10.263], [4.358, 4.496, 23.09], [7.858, 9.749, 23.108], [6.107, 1.832, 21.993], [7.858, 0.717, 21.716], [9.986, 7.536, 15.977], [9.513, 7.588, 19.801], [6.109, 8.454, 23.478], [4.359, 3.243, 21.505], [7.861, 8.498, 21.523], [7.69, 6.936, 17.847], [9.278, 4.695, 16.146], [6.105, 5.644, 23.523], [6.104, 0.398, 23.529], [2.698, 7.343, 19.889], [6.114, 1.899, 19.817], [0.41, 3.292, 16.208], [4.112, 8.8, 19.402], [9.683, 6.082, 17.508], [6.07, 7.226, 19.852], [4.358, 0.716, 21.708], [5.859, 5.992, 18.25], [2.671, 6.201, 17.352], [4.357, 9.75, 23.105], [0.857, 0.717, 21.709], [0.857, 4.498, 23.096], [8.023, 3.218, 19.37], [4.36, 8.496, 21.522], [6.113, 0.626, 18.083], [7.856, 4.496, 23.094], [4.346, 7.452, 17.791], [2.607, 0.4, 23.526], [3.799, 5.73, 15.654], [5.966, 9.71, 19.535], [2.64, 2.154, 19.768], [2.609, 7.086, 22.002], [9.604, 3.204, 23.469], [9.598, 1.902, 19.911], [5.036, 8.726, 15.268], [4.412, 3.215, 19.348], [0.918, 8.416, 19.479], [9.61, 8.456, 23.479], [7.702, 8.464, 19.269], [7.59, 2.203, 17.574], [10.235, 2.203, 14.504], [7.858, 5.972, 21.71], [9.607, 1.835, 21.997], [9.15, 4.682, 18.88], [9.609, 7.087, 22.004], [2.609, 5.645, 23.523], [2.379, 9.921, 19.488], [10.476, 9.967, 18.655], [6.262, 4.398, 19.354], [4.74, 2.255, 17.671], [2.609, 3.205, 23.461], [0.853, 3.244, 21.512], [9.609, 0.4, 23.53], [2.608, 1.833, 21.992], [7.857, 3.244, 21.508], [4.276, 9.997, 17.591], [9.607, 5.645, 23.524], [0.859, 5.969, 21.709], [3.894, 4.966, 18.44], [0.858, 8.495, 21.522], [6.807, 2.551, 15.746], [0.858, 9.751, 23.104], [6.108, 7.087, 22.002], [6.106, 3.202, 23.462], [0.884, 1.183, 19.237], [1.194, 4.858, 17.141], [2.12, 2.586, 15.677], [4.359, 5.969, 21.705], [2.608, 8.457, 23.476], [9.944, 5.571, 13.516], [9.634, 10.446, 16.93], [6.252, 10.138, 14.35], [7.894, 3.416, 14.24], [5.231, 4.96, 15.146], [6.261, 4.689, 16.548], [3.871, 1.88, 15.961], [0.656, 7.936, 13.59], [5.799, 0.838, 15.911], [0.955, 7.085, 18.035], [7.833, 9.922, 17.812], [1.466, 1.135, 14.451], [3.13, 0.089, 15.213], [6.296, 5.765, 14.174], [3.027, 5.107, 12.216], [4.191, 1.421, 12.325], [3.703, 9.241, 16.058], [8.878, 9.98, 12.11], [8.366, 5.295, 14.472]]}, "structure_after_r2SCAN": {"cell_angstrom": [10.5, 10.5, 29.0], "elements": "Si O O O O O Si Si Si O O Si O O O O Si O Si O O Si Si O O O Si O O Si O O Si Si O Si O Si O O Si Si Si O O O O O Si O O O O O O O O O Si O O O Si O Si O Si O O O Si O Hf Hf Hf O O O O O O O O O O O O Hf Hf Hf O O Hf Hf Hf O Hf Hf O Hf Hf O O O O O Hf O O O Hf Hf O Hf O O O Hf O Hf O O O O O O O O Hf O O O O O O Hf Hf Hf O Hf O O O O O Mg Mg O V O Mg O O O O Mg O O O Mg V O Mg", "tags": "1110001011101001010110000001010001111000110010010101001010110110100101012222112221122111111211222121212111221111211122122111122222122121222111221111111111111111111", "positions_angstrom": [[10.356, 6.863, 12.713], [9.319, 5.054, 9.985], [5.213, 9.566, 10.432], [1.648, 9.165, 5.848], [3.771, 7.743, 5.47], [7.476, 1.032, 6.111], [2.327, 3.693, 11.922], [8.667, 5.42, 8.524], [7.995, 8.503, 11.613], [2.518, 2.462, 12.954], [6.68, 8.761, 12.522], [5.131, 8.196, 6.257], [7.735, 1.411, 14.629], [7.151, 5.95, 8.404], [3.136, 3.356, 7.413], [7.526, 8.618, 10.012], [9.757, 3.975, 6.502], [8.708, 7.161, 12.249], [4.71, 3.02, 7.385], [3.196, 3.118, 10.624], [1.51, 4.642, 9.365], [0.182, 9.459, 6.464], [2.316, 7.725, 6.166], [6.136, 0.165, 8.133], [9.752, 8.157, 6.127], [8.655, 4.036, 7.69], [6.038, 0.501, 6.574], [1.598, 8.754, 15.742], [9.465, 2.635, 5.696], [0.382, 5.04, 10.495], [4.958, 1.707, 6.447], [1.26, 6.576, 5.747], [10.224, 6.617, 6.312], [5.156, 8.984, 12.004], [4.647, 4.102, 14.493], [4.842, 3.389, 10.449], [-0.119, 10.562, 14.886], [5.891, 5.716, 7.415], [1.317, 1.88, 8.715], [0.708, 3.971, 7.219], [6.563, 9.973, 9.576], [3.979, 6.182, 11.309], [0.189, 0.71, 8.874], [9.818, 6.382, 7.883], [8.6, 1.931, 12.054], [0.458, 9.828, 8.04], [9.933, 0.17, 5.748], [5.486, 2.47, 11.559], [9.016, 1.282, 6.464], [0.742, 3.874, 11.593], [6.062, 6.858, 6.241], [10.279, 0.672, 10.408], [9.345, 1.273, 8.085], [4.539, 5.926, 8.307], [3.359, 7.12, 10.111], [2.402, 7.455, 7.776], [-0.484, 2.843, 16.912], [9.585, 5.311, 5.574], [0.14, 8.961, 14.875], [4.491, 7.49, 12.175], [4.741, 8.423, 7.828], [4.675, 10.262, 12.856], [8.485, 2.424, 13.574], [5.104, 2.772, 8.93], [8.819, 0.652, 11.137], [5.697, 9.625, 5.751], [1.774, 3.389, 8.284], [0.571, 6.469, 11.282], [5.662, 4.224, 6.816], [5.022, 5.035, 10.729], [3.788, 7.325, 8.583], [7.512, 0.628, 10.19], [3.577, 5.392, 22.686], [7.077, 10.644, 22.704], [5.326, 2.727, 21.589], [7.077, 1.612, 21.312], [9.356, 8.188, 15.494], [8.718, 8.643, 19.467], [5.328, 9.35, 23.073], [3.578, 4.139, 21.101], [7.08, 9.393, 21.119], [6.948, 7.745, 17.426], [8.446, 5.24, 15.763], [5.324, 6.539, 23.119], [5.323, 1.293, 23.125], [1.913, 8.228, 19.404], [5.376, 2.812, 19.463], [0.017, 4.232, 15.467], [3.368, 9.77, 19.074], [8.842, 6.804, 17.004], [5.277, 8.093, 19.412], [3.577, 1.611, 21.304], [5.074, 6.832, 17.814], [1.848, 7.129, 17.268], [3.576, 10.646, 22.701], [0.076, 1.613, 21.305], [0.076, 5.393, 22.692], [7.298, 4.158, 19.015], [3.579, 9.391, 21.118], [5.472, 1.55, 17.767], [7.075, 5.391, 22.69], [3.547, 8.466, 17.445], [1.826, 1.296, 23.122], [3.589, 6.702, 15.615], [5.273, 10.626, 19.218], [1.861, 3.07, 19.344], [1.828, 7.982, 21.598], [8.823, 4.1, 23.065], [8.85, 2.789, 19.482], [4.794, 9.392, 15.32], [3.654, 4.062, 18.952], [0.109, 9.357, 19.053], [8.83, 9.352, 23.075], [6.915, 9.313, 18.844], [6.969, 3.026, 17.318], [9.969, 2.729, 14.077], [7.077, 6.867, 21.306], [8.826, 2.73, 21.593], [8.45, 5.615, 18.564], [8.828, 7.983, 21.6], [1.828, 6.54, 23.119], [1.648, 10.821, 19.093], [9.836, 10.898, 18.015], [5.525, 5.305, 18.964], [4.039, 3.071, 17.317], [1.828, 4.1, 23.057], [0.072, 4.14, 21.107], [8.828, 1.295, 23.126], [1.827, 2.729, 21.588], [7.076, 4.14, 21.104], [3.694, 10.923, 17.264], [8.826, 6.54, 23.119], [0.078, 6.864, 21.305], [3.149, 5.859, 18.169], [0.077, 9.39, 21.118], [6.467, 3.513, 15.445], [0.077, 10.646, 22.7], [5.327, 7.982, 21.598], [5.325, 4.098, 23.058], [0.103, 2.163, 18.665], [0.578, 5.833, 16.472], [1.698, 3.295, 15.34], [3.578, 6.865, 21.301], [1.827, 9.352, 23.072], [10.132, 5.629, 13.725], [8.886, 11.34, 16.297], [5.996, 10.733, 14.487], [7.573, 3.77, 13.728], [4.835, 5.787, 14.897], [5.762, 5.376, 16.337], [3.476, 2.642, 15.478], [0.472, 8.213, 13.397], [5.352, 1.819, 15.513], [0.015, 7.781, 17.83], [7.088, 10.719, 17.363], [1.101, 1.612, 14.32], [2.746, 0.58, 14.904], [6.123, 6.36, 13.97], [2.953, 5.23, 12.186], [4.017, 1.438, 12.198], [3.322, 9.831, 15.918], [8.944, 9.763, 11.966], [8.054, 5.754, 13.842]]}, "run_times": ["melt and quench of 2 cells with the learned potential PET-MAD, 64 runs (163 atoms): 3,228 to 6,364 s each on 4 vCPUs (AMD EPYC, Intel Xeon).", "r²SCAN relaxation, 128 runs (163 atoms): 107 to 753 s each on 16 vCPUs (AMD EPYC, Intel Xeon).", "HSE06 single point, 4 runs (163 atoms): 547 to 902 s each on 16 vCPUs (AMD EPYC, Intel Xeon)."]}